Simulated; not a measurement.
{"formula": "Ca3Pd4Ga2", "space_group": "C2/m", "property": "relaxed structure and formation energy", "method": {"name": "r²SCAN", "program": "dft", "known_error": "On alloys and other crystals with few anions or none in our tests, it missed measured formation enthalpies by 0.05 eV per atom and volumes by 1.5% on average. Its competing phases and elements may have used any of our builds. Put on one zero, their energies agreed within 0.13 meV per atom in nine of ten, but about one magnetic run in fifty ended in another state."}, "notes": ["A learned potential took the relaxation's first steps, and DFT finished it. No distortion of lower symmetry was looked for, except any that an order of spins or orbitals brings, so the crystal may be unstable against one.", "The hull is built from a list of measured and predicted phases of these elements, in the same method. Most of those were relaxed by a learned potential and then loosely by DFT, which in a few left the potential's cell as it was.", "In our tests the cohesive energies of 22 transition metals missed by 0.4 eV per atom on average, and a compound carries its elements' errors in proportion.", "The states at the Fermi level are averaged over about 0.1 eV.", "A label such as Ca1 counts that element's sites, in the structure's order.", "The formation energy is relative to fcc Ca, fcc Pd (ferromagnetic in r²SCAN, unlike the real metal; the moments lower that metal by about 10 meV per Pd atom) and α-Ga.", "Our list of phases has no other structure of this formula, so none was compared."], "values": {"formation_energy_eV_per_atom": -0.766, "energy_above_hull_meV_per_atom": 40, "cohesive_energy_eV_per_atom": 3.91, "band_gap_eV": 0.0, "states_at_fermi_level_per_eV_per_atom": 0.44, "unenhanced_sommerfeld_coefficient_mJ_per_K2_per_mol_of_atoms": 1.04, "density_g_per_cm3": 6.02, "volume_Å3_per_atom": 21.0, "magnetic_order": "none", "dimensions_of_bonding": 3, "is_polar": false, "nearest_neighbours_Å": {"Pd–Ga": 2.53, "Ca–Pd": 2.95}, "neighbours": {"Ca1": "8 Pd (2 at 3.10, 4 at 3.16 and 2 at 3.43 Å) and 6 Ga (2 at 3.48 and 4 at 3.64 Å)", "Ca2": "6 Pd at 2.95 to 3.10 Å, 4 Ga (1 at 3.26, 1 at 3.35 and 2 at 3.41 Å) and 3 Ca (1 at 3.47 and 2 at 3.74 Å)", "Pd1": "2 Ga at 2.57 Å, 2 Pd at 2.77 and 2.79 Å and 6 Ca at 3.03 to 3.43 Å", "Pd2": "3 Ga (2 at 2.53 and 1 at 2.60 Å), 3 Pd (2 at 2.72 and 1 at 2.77 Å) and 4 Ca (1 at 2.95, 1 at 3.10 and 2 at 3.16 Å)", "Ga": "5 Pd (2 at 2.53, 2 at 2.57 and 1 at 2.60 Å) and 7 Ca at 3.26 to 3.64 Å [distorted icosahedron]"}, "lowest_mixture_of_other_formulas": [{"formula": "Ca2Pd2Ga", "space_group": "C2/c", "share_of_atoms": 0.556, "formation_energy_eV_per_atom": -0.8, "structure_is_from": "the Materials Project"}, {"formula": "Ca2Pd3Ga", "space_group": "R-3m", "share_of_atoms": 0.222, "formation_energy_eV_per_atom": -0.809, "structure_is_from": "Alexandria"}, {"formula": "CaPd3Ga2", "space_group": "Imma", "share_of_atoms": 0.222, "formation_energy_eV_per_atom": -0.818, "structure_is_from": "our own calculations"}], "energy_above_that_mixture_meV_per_atom": 40}, "structure": {"cell": {"a": 10.435, "b": 4.277, "c": 8.609, "beta": 100.23}, "sites": [["Ca", "2a", 0, 0, 0], ["Ca", "4i", 0.3801, 0, 0.6159], ["Pd", "4i", 0.0936, 0, 0.6372], ["Pd", "4i", 0.276, 0, 0.913], ["Ga", "4i", 0.3136, 0, 0.2203]], "relaxed_in": "r²SCAN", "before_relaxation": {"source": "a calculated one from the Open Quantum Materials Database", "space_group": "C2/m", "cell": {"a": 10.483, "b": 4.309, "c": 8.688, "beta": 99.39}, "sites": [["Ca", "2a", 0, 0, 0], ["Ca", "4i", 0.3787, 0, 0.6144], ["Pd", "4i", 0.0918, 0, 0.638], ["Pd", "4i", 0.2772, 0, 0.9124], ["Ga", "4i", 0.3161, 0, 0.2195]]}}, "notes_on_the_results": {"notes": ["The relaxed crystal is itself among the listed phases, one from OQMD.", "No lower state came from starting with parallel spins."]}, "run_times": {"relaxation_and_ground_state": ["The learned potential PET-MAD, first guess at the structure, which DFT may not use (9 atoms): 11 s on 4 vCPUs (AMD EPYC).", "r²SCAN single point, 2 runs (9 atoms): 14 s (192 k-points, light settings) and 15 s (60 k-points, spin-polarised) on 4 vCPUs (AMD EPYC).", "r²SCAN single point, 3 runs (9 atoms): from 8 s (192 k-points, spin-polarised, light settings) to 14 s (480 k-points) on 16 vCPUs (AMD EPYC), summing to 33 s.", "r²SCAN relaxation, 2 runs (9 atoms): 13 s (225 k-points, 5 steps) and 18 s (480 k-points, 4 steps) on 16 vCPUs (AMD EPYC).", "r²SCAN single point with band energies (9 atoms, 240 k-points, bands at 368 k-points): 23 s on 16 vCPUs (AMD EPYC).", "Together these used 26 vCPU-minutes."]}}